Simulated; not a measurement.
{"formula": "CsKAs2", "space_group": "Amm2", "property": "relaxed structure and formation energy", "method": {"name": "r²SCAN+rVV10", "program": "dft"}, "notes": ["A learned potential took the relaxation's first steps, and DFT finished it. No distortion of lower symmetry was looked for, except any that an order of spins or orbitals brings, so the crystal may be unstable against one.", "The hull is built from a list of measured and predicted phases of these elements, in the same method. Most of those were relaxed by a learned potential and then loosely by DFT, which in a few left the potential's cell as it was.", "The states at the Fermi level are averaged over about 0.1 eV.", "A label such as As1 counts that element's sites, in the structure's order.", "The formation energy is relative to bcc Cs, bcc K and grey As.", "Our list of phases has no other structure of this formula, so none was compared."], "structure": {"cell": {"a": 4.156, "b": 5.376, "c": 12.476}, "sites": [["Cs", "2a", 0, 0, 0], ["K", "2b", 0.5, 0, 0.2736], ["As", "2a", 0, 0, 0.7088], ["As", "2b", 0.5, 0, 0.5952]], "relaxed_in": "r²SCAN+rVV10", "before_relaxation": {"source": "a calculated one from the Alexandria database", "space_group": "Amm2", "cell": {"a": 4.186, "b": 5.454, "c": 12.974}, "sites": [["Cs", "2a", 0, 0, 0], ["K", "2b", 0.5, 0, 0.2677], ["As", "2a", 0, 0, 0.7098], ["As", "2b", 0.5, 0, 0.5962]]}}, "values": {"formation_energy_eV_per_atom": -0.535, "energy_above_hull_meV_per_atom": 71, "cohesive_energy_eV_per_atom": 2.49, "band_gap_eV": 0.0, "states_at_fermi_level_per_eV_per_atom": 0.32, "unenhanced_sommerfeld_coefficient_mJ_per_K2_per_mol_of_atoms": 0.75, "density_g_per_cm3": 3.83, "volume_Å3_per_atom": 34.84, "magnetic_order": "none", "dimensions_of_bonding": 3, "is_polar": true, "nearest_neighbours_Å": {"As–As": 2.52, "K–As": 3.49, "Cs–As": 3.6}, "neighbours": {"Cs": "7 As (4 at 3.60, 1 at 3.63 and 2 at 3.74 Å)", "K": "7 As (6 at 3.49 and 1 at 4.01 Å) and 2 Cs at 4.00 Å", "As1": "2 As at 2.52 Å (111° apart), 4 K at 3.49 Å and 3 Cs (1 at 3.63 and 2 at 3.74 Å)", "As2": "2 As at 2.52 Å (111° apart), 3 K (2 at 3.49 and 1 at 4.01 Å) and 4 Cs at 3.60 Å"}, "lowest_mixture_of_other_formulas": [{"formula": "CsAs", "space_group": "P2_12_12_1", "share_of_atoms": 0.5, "formation_energy_eV_per_atom": -0.621, "structure_is_by_analogy": true}, {"formula": "KAs", "space_group": "P2_12_12_1", "share_of_atoms": 0.5, "formation_energy_eV_per_atom": -0.592, "structure_is_from": "the Materials Project"}], "energy_above_that_mixture_meV_per_atom": 71}, "notes_on_the_results": {"notes": ["The CsAs in the mixture lies 23 meV per atom below a measured form, which is in space group P-62m (COD 7222736).", "No moments survive from a start with parallel spins."], "on_the_method": {"known_error": "On compounds with a large volume per atom in our tests, it missed measured formation enthalpies by 0.06 eV per atom and volumes by 1.7% on average. Its competing phases and elements may have used any of our builds. Put on one zero, their energies agreed within 0.13 meV per atom in nine of ten, but about one magnetic run in fifty ended in another state."}}, "run_times": {"relaxation_and_ground_state": ["The learned potential PET-MAD, first guess at the structure, which DFT may not use (4 atoms): 20 s on 4 vCPUs (Intel Xeon).", "r²SCAN+rVV10 single point, 3 runs (4 atoms): from 12 s (240 k-points, light settings) to 19 s (240 k-points, spin-polarised, light settings) on 4 vCPUs (Intel Xeon), summing to 49 s.", "r²SCAN+rVV10 relaxation (4 atoms, 280 k-points, 9 steps): 45 s on 4 vCPUs (Intel Xeon).", "r²SCAN+rVV10 relaxation (4 atoms, 1,536 k-points, 6 steps): 29 s on 16 vCPUs (Intel Xeon).", "r²SCAN+rVV10 single point with band energies (4 atoms, 336 k-points, bands at 265 k-points): 36 s on 16 vCPUs (Intel Xeon).", "Together these used 25 vCPU-minutes."]}}